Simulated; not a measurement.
{"formula": "CaPt2ZnGa", "space_group": "I-4m2", "property": "relaxed structure and formation energy", "method": {"name": "r²SCAN", "program": "our DFT code", "known_error": "On alloys and other crystals with few anions or none in our tests, it missed measured formation enthalpies by 0.05 eV per atom and volumes by 1.5% on average. Its competing phases and elements may have used any of our builds. Put on one zero, their energies agreed within 0.13 meV per atom in nine of ten, but about one magnetic run in fifty ended in another state."}, "notes": ["A learned potential took the relaxation's first steps, and DFT finished it. No distortion of lower symmetry was looked for, except any that an order of spins or orbitals brings, so the crystal may be unstable against one.", "The values with spin–orbit coupling rest on a further run, with no atom moved. All the others leave it out. In our tests on six compounds, our DFT code and VASP differed by 0.01 eV per atom on average in the coupling's effect on the formation energy.", "The hull is built from a list of measured and predicted phases of these elements, in the same method. Most of those were relaxed by a learned potential and then loosely by DFT, which in a few left the potential's cell as it was.", "In our tests the cohesive energies of 22 transition metals missed by 0.4 eV per atom on average, and a compound carries its elements' errors in proportion.", "The states at the Fermi level are averaged over about 0.1 eV.", "The formation energy is relative to fcc Ca, fcc Pt, hcp Zn and α-Ga.", "Our list of phases has no other structure of this formula, so none was compared."], "structure": {"cell": {"a": 4.05, "c": 11.416}, "sites": [["Ca", "2a", 0, 0, 0], ["Pt", "4e", 0, 0, 0.3845], ["Zn", "2c", 0, 0.5, 0.25], ["Ga", "2d", 0, 0.5, 0.75]], "relaxed_in": "r²SCAN", "before_relaxation": {"source": "a calculated one from the Alexandria database", "space_group": "I-4m2", "cell": {"a": 4.078, "c": 11.58}, "sites": [["Ca", "2a", 0, 0, 0], ["Pt", "4e", 0, 0, 0.3855], ["Zn", "2c", 0, 0.5, 0.25], ["Ga", "2d", 0, 0.5, 0.75]]}}, "values": {"formation_energy_eV_per_atom": -0.837, "energy_above_hull_meV_per_atom": 49, "cohesive_energy_eV_per_atom": 4.39, "band_gap_eV": 0.0, "states_at_fermi_level_per_eV_per_atom": 0.36, "unenhanced_sommerfeld_coefficient_mJ_per_K2_per_mol_of_atoms": 0.85, "density_g_per_cm3": 10.03, "volume_Å3_per_atom": 18.72, "magnetic_order": "none", "formation_energy_with_spin_orbit_eV_per_atom": -0.809, "band_gap_with_spin_orbit_eV": 0.0, "states_at_fermi_level_with_spin_orbit_per_eV_per_atom": 0.36, "dimensions_of_bonding": 3, "is_polar": false, "nearest_neighbours_Å": {"Pt–Ga": 2.54, "Pt–Zn": 2.54, "Ca–Pt": 3.15}, "neighbours": {"Ca": "8 Pt at 3.15 Å, 4 Zn at 3.50 Å and 4 Ga at 3.50 Å", "Pt": "2 Zn at 2.54 Å, 2 Ga at 2.54 Å, 1 Pt at 2.64 Å and 4 Ca at 3.15 Å", "Zn": "4 Pt at 2.54 Å, 4 Ga at 2.86 Å and 4 Ca at 3.50 Å [distorted cuboctahedron]", "Ga": "4 Pt at 2.54 Å, 4 Zn at 2.86 Å and 4 Ca at 3.50 Å [distorted cuboctahedron]"}, "lowest_mixture_of_other_formulas": [{"formula": "Ca2Pt4ZnGa3", "space_group": "P-4m2", "share_of_atoms": 0.667, "formation_energy_eV_per_atom": -0.927, "structure_is_from": "Alexandria"}, {"formula": "CaPt2Zn3", "space_group": "P6/mmm", "share_of_atoms": 0.2, "formation_energy_eV_per_atom": -0.729, "structure_is_by_analogy": true}, {"formula": "CaPt2Zn", "space_group": "R-3m", "share_of_atoms": 0.133, "formation_energy_eV_per_atom": -0.917, "structure_is_by_analogy": true}], "energy_above_that_mixture_meV_per_atom": 49}, "notes_on_the_results": {"notes": ["No lower state came from starting with parallel spins."]}, "run_times": {"relaxation_and_ground_state": ["The learned potential PET-MAD, first guess at the structure, which DFT may not use (5 atoms): 11 s on 4 vCPUs (AMD EPYC).", "Our DFT code, r²SCAN single point, 5 runs (5 atoms): from 6 s (400 k-points, light settings) to 11 s (864 k-points) on 4 vCPUs (AMD EPYC), summing to 44 s.", "Our DFT code, r²SCAN relaxation, 2 runs (5 atoms, 6 steps): 14 s (400 k-points) and 24 s (864 k-points) on 4 vCPUs (AMD EPYC).", "Our DFT code, r²SCAN single point with band energies (5 atoms, 512 k-points, bands at 187 k-points): 20 s on 4 vCPUs (AMD EPYC).", "Our DFT code, r²SCAN single point with density of states (5 atoms, 243 k-points, 1,944-point k-mesh for the density of states): 16 s on 4 vCPUs (AMD EPYC).", "Our DFT code, r²SCAN+SOC single point with density of states (5 atoms, 243 k-points, 1,944-point k-mesh for the density of states): 18 s on 16 vCPUs (AMD EPYC).", "Together these used 13 vCPU-minutes."]}}